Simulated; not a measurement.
{"formula": "ScNpMoO6", "space_group": "P4_2nm", "property": "refractive index and optical absorption", "method": {"name": "r²SCAN by independent particles, moved to HSE06's gap, without excitons, local fields, phonons or spin–orbit coupling", "program": "dft", "known_error": "We have no test on magnets, and in our tests on 54 other crystals with direct gaps over 1.2 eV, it missed the refractive index measured below the gap by 3% on average."}, "notes": ["Spin–orbit coupling, which is left out, splits a partly filled f shell, and may change the gap and this spectrum markedly.", "The onsets share the error of HSE06's gap. We have no test on such magnets, and in our tests on four magnetic dioxides of actinides HSE06 missed the measured gap by 0.3 eV on average.", "Coordinates of k are in the reciprocal axes of the conventional cell.", "The remaining notes are on the crystal's structure and ground state.", "A partly filled 5f shell has several states in r²SCAN, and a calculation can end in one that is up to 0.1 eV per atom above the lowest, with another gap and another ranking of the magnetic orders.", "The ground state's moments on neptunium are the spins alone, without the orbital moments that spin–orbit coupling brings. The real moments on neptunium, and their order, may be quite different, or they may vanish.", "r²SCAN puts the filled 5f levels of neptunium too high and the empty ones too low, so the real gap may be much wider than r²SCAN's, as it was by 1.5 to 2 eV in our tests of three dioxides.", "r²SCAN can choose the wrong magnetic order, or give one to a crystal that really has none."], "caution": "Some of these results are doubtful; see the notes after them.", "structure": {"cell": {"a": 4.845, "c": 9.84}, "sites": [["Sc", "2a", 0, 0, 0], ["Np", "2a", 0, 0, 0.3378], ["Mo", "2a", 0, 0, 0.6692], ["O", "4c", 0.2194, 0.2194, 0.1627], ["O", "4c", 0.1959, 0.1959, 0.5188], ["O", "4c", 0.1823, 0.1823, 0.8304]], "relaxed_in": "r²SCAN", "starting_structure": "a calculated one from the Alexandria database"}, "values": {"refractive_index_at_long_wavelengths": 2.55, "electronic_permittivity": 6.49, "refractive_index_at_589_nm": 3.38, "refractive_index_at_589_nm_by_polarisation": {"across c": 3.34, "along c": 3.48}, "birefringence_at_long_wavelengths": 0.078, "birefringence_at_589_nm": 0.139, "abbe_number": null, "onset_of_direct_absorption_at_1_per_μm_eV": 1.95, "onset_above_band_gap_eV": 0.01, "onset_of_direct_absorption_at_10_per_μm_eV": 2.0, "direct_absorption_at_589_nm_per_μm": 38, "efficiency_of_an_ideal_solar_cell_0.5_μm_thick_by_direct_absorption_percent": 23.4}, "ground_state": {"method": "r²SCAN", "program": "dft", "energy_above_hull_meV_per_atom": 99, "magnetic_order": "ferromagnetic"}, "notes_on_the_results": {"notes": ["Every transition is moved up by 1.26 eV, which makes the least direct gap 1.95 eV, as in HSE06. That is also its band gap, to within 0.02 eV.", "The transition across r²SCAN's least direct gap, at a point near k = (0.43, 0.13, 0.5), is forbidden or nearly so: its Kane energy 2|p|²/m is under 0.01 eV. No transition at that point up to 3.0 eV higher has a mean Kane energy of 1 eV. But absorption is strong just above that gap, so the transition across the least direct gap doesn't describe the edge.", "Up to 9 eV, the mean ε₂, smoothed by 0.1 eV, has peaks of 8.9 at 2.1 eV, 3.1 at 3.1 eV, 6.9 at 5.6 eV and 4.7 at 7.5 eV.", "Light of 589 nm lies above the direct gap, so the index there is the real part of a complex one, which we haven't tested and which can change fast with the wavelength. The mean index doesn't rise from 656 nm to 486, where it is 3.35 and 1.69, so it has no Abbe number.", "Sunlight (AM1.5G) offers 16.0 mA/cm² above the band gap of 1.94 eV, of which a film 500 nm thick on a mirror, with no reflection at its front, absorbs 15.5. With only the radiative loss of a perfect absorber with that gap, a film's efficiency would be 23.4%. That is as uncertain as the absorption near the edge.", "The shift exceeds the gap that it corrects, so the strength of the absorption near the edge is uncertain. Where that absorption is strong, the index is uncertain too, even at long wavelengths. In a magnet one shift for all transitions is crude, and those within an ion's own shell, which colour many such crystals, are missing. With Np, spin–orbit coupling could lower the edge by anything from almost nothing to about 1.2 eV, and no value from this spectrum is corrected for that. If p, d or f levels of Np form a band edge, spin–orbit coupling mixes them, which can brighten a weak or forbidden transition, though not one that parity forbids. r²SCAN misplaces the f levels of Np, so the transitions from or to them are unreliable."]}, "run_times": {"this_property": ["HSE06 single point with band energies, 2 runs (18 atoms, 75 k-points, bands at 11 k-points, spin-polarised): 8.8 to 9.6 min each on 16 vCPUs.", "PBEsol+U single point, 2 runs (18 atoms, 18 k-points, spin-polarised): 17 to 30 s each on 4 vCPUs (Intel Xeon).", "PBEsol+U search for the lowest filling of the orbitals (18 atoms, 18 k-points, spin-polarised, light settings): 5.0 min on 4 vCPUs (Intel Xeon).", "r²SCAN single point with independent-particle optics, 2 runs (18 atoms, 192 k-points, spin-polarised): 29 s (1 k-point for the optics, 68 empty bands) and 21 min (96 empty bands, k·p interpolation between the k-points) on 16 vCPUs.", "Together these used 11 vCPU-hours."]}}